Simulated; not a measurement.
{"formula": "BaCa4Pd5", "space_group": "P4/mmm", "property": "Bader charges", "method": {"name": "r²SCAN, with Bader's analysis of the density", "program": "our DFT code", "known_error": "In our tests on over 100 crystals, our DFT code's and VASP's mean charges of an element differed by 0.01 e in the median, and by about 0.3 e at most, in perchlorates, where our DFT code's match a calculation with all the electrons."}, "notes": ["Sites are numbered by element in the order of the structure's list, and are given only where an element's atoms differ by 0.05 e or more.", "A Bader charge is not an oxidation state: in a salt it's usually smaller, and in an alloy it also counts how the atoms share the space.", "Our own script averages the atoms' charges, and gives any maximum of the density on a bond between two like atoms of a non-metal or metalloid to those atoms.", "Electrons between the atoms, as in an electride, count as an atom's unless the density has a maximum there."], "values": {"mean_charges_e": {"Ba": 1.09, "Ca": 1.34, "Pd": -1.29}, "charges_of_unlike_sites_e": {"Pd1": -1.34, "Pd2": -1.24, "Pd3": -1.31}, "mean_basin_volumes_Å3": {"Ba": 25.7, "Ca": 13.6, "Pd": 29.7}}, "structure": {"cell": {"a": 3.575, "c": 17.864}, "sites": [["Ba", "1a", 0, 0, 0], ["Ca", "2g", 0, 0, 0.211], ["Ca", "2g", 0, 0, 0.4036], ["Pd", "1d", 0.5, 0.5, 0.5], ["Pd", "2h", 0.5, 0.5, 0.1239], ["Pd", "2h", 0.5, 0.5, 0.3077]], "relaxed_in": "r²SCAN", "starting_structure": "a calculated one from the Alexandria database"}, "ground_state": {"method": "r²SCAN", "program": "our DFT code", "energy_above_hull_meV_per_atom": 39, "magnetic_order": "none"}, "run_times": {"this_property": ["Our DFT code, r²SCAN single point with Bader charges (10 atoms, 392 k-points): 36 s on 4 vCPUs (AMD EPYC)."]}}